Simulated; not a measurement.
{"material": "amorphous Si₀.₆Dy₀.₄O₁.₅₄N₀.₁₇ on GaN", "family": "amorphous insulators on GaN and silicon carbide", "design": {"channel": "GaN", "host": "Si", "guest": "Dy", "share": 0.4, "nitrogen": 0.1}, "what": "one periodic stack of amorphous Si₀.₆Dy₀.₄O₁.₅₄N₀.₁₇ and GaN(0001), with two interfaces", "formula": "Dy17Ga120H18N129O73Si26", "method": "Quenched from the melt with the learned potential PET-MAD, and partly relaxed in r²SCAN (our DFT code) with the channel's inner planes held. The barriers use this stack's line-up, HSE06 edges for the channel, and dielectric-dependent PBE0 edges for the vibrating glass. The channel is two mirrored halves, whose backs are capped with hydrogen and face each other across a gap.", "check_against_measurements": {"summary": "Barriers for holes were compared with 18 photoemission values from three groups, mostly of simple oxides on GaN. A change of insulator within one group's values was 0.63 eV off, against 1.03 eV for predicting no change, but among the metal oxides alone it was hardly better than predicting no change. Barriers for electrons failed the same check (1.6 eV off, no better than no change), and oxynitrides, the interface's own dipole and the other properties are unchecked.", "properties": {"barrier for holes": {"bar": "missed, with an error in a change of 0.63 eV, where 0.5 was allowed and predicting no change gives 1.03", "least_change_taken_as_resolved": "0.65 eV"}}, "failed": {"barrier for electrons": "an error in a change of 1.63 eV, against a bar of 0.50 and 1.60 for predicting no change"}}, "known_limit": "Against 12 measured cases on GaN and SiC, ten of this method's conduction edges were within about 0.8 eV, as often high as low. MgO's was about 3 eV too low, and that of an oxide of Al and Ti 1.5 eV too high. So a change in the barrier for electrons between insulators was no better than predicting none. Where our DFT code holds a lanthanide's 4f shell in the core, it uses pslibrary's PAW files with an added f projector. That projector was set by agreement with VASP, so a repeat in VASP isn't wholly independent.", "caveats": ["The learned potential treated Dy as Y. DFT has Dy with its 4f shell in the core, so the edges leave out any 4f levels.", "By our own rule, a cell is partly crystallised if its cations' strongest Bragg peak is over half a perfect crystal's. Glassy ones have 0.15 to 0.4 of it, and some lie between.", "The hybrid's gaps of these glasses can miss those of real films by about 2 eV either way. Silica's is 9.9 eV against a measured 8.9 (Afanas'ev and Stesmans, 2000), and MgO's barriers on GaN are 2.3 eV for holes and 0.1 for electrons, against a measured 1.2 and 2.8 (Supardan and colleagues, 2019)."], "against_photoemission": "This very pair wasn't compared. In the check's SiO₂ on GaN, the barrier for holes is within 0.1 eV of the median of 2 series of measurements (whose values span 1.2 eV). Nitrogen moves the valence edge, and this design may miss by another amount.", "quench_ps": 13.8, "partly_crystallised": false, "strongest_bragg_peak_of_the_cations": 0.19, "barriers_ev": {"electrons": 3.211, "holes": 0.353}, "r2scan_gap_at_one_k_point_ev": 1.588, "largest_force_left_ev_angstrom": 0.083, "structure_from_learned_potential": {"lattice_angstrom": [[9.567, 5.524, 0.0], [-9.567, 5.524, 0.0], [0.0, 0.0, 46.803]], "sites_fractional": [["Ga", 0.0016, 0.501, 0.5991], ["Ga", 0.1662, 0.8355, 0.6005], ["Ga", 0.0007, 0.0005, 0.5997], ["Ga", 0.1678, 0.333, 0.5977], ["Ga", 0.333, 0.6629, 0.6009], ["Ga", 0.3338, 0.1652, 0.5977], ["Ga", 0.5006, 0.5013, 0.5969], ["Ga", 0.6658, 0.8373, 0.6025], ["Ga", 0.5015, 1.0, 0.5992], ["Ga", 0.6701, 0.3334, 0.5989], ["Ga", 0.8314, 0.6604, 0.6018], ["Ga", 0.8368, 0.1714, 0.5935], ["N", 0.17, 0.6702, 0.5873], ["N", 0.3343, 0.9991, 0.5855], ["N", 0.1671, 0.166, 0.5852], ["N", 0.3333, 0.4999, 0.5846], ["N", 0.4979, 0.8295, 0.5867], ["N", 0.5021, 0.3329, 0.586], ["N", 0.6691, 0.671, 0.5877], ["N", 0.8341, 0.9988, 0.5863], ["N", 0.6658, 0.1675, 0.5835], ["N", 0.834, 0.4991, 0.5849], ["N", 0.9957, 0.8303, 0.587], ["N", 0.0072, 0.3394, 0.584], ["Ga", 0.1677, 0.6676, 0.5447], ["Ga", 0.3335, 0.9992, 0.5439], ["Ga", 0.1664, 0.1665, 0.5435], ["Ga", 0.3331, 0.5006, 0.5434], ["Ga", 0.4998, 0.8324, 0.5447], ["Ga", 0.5007, 0.333, 0.5437], ["Ga", 0.6683, 0.6685, 0.5449], ["Ga", 0.8331, 0.9982, 0.544], ["Ga", 0.6654, 0.1669, 0.5428], ["Ga", 0.8334, 0.5001, 0.5438], ["Ga", 0.9991, 0.8323, 0.5447], ["Ga", 0.0019, 0.3355, 0.5428], ["N", 0.0, 0.5, 0.5303], ["N", 0.1667, 0.8333, 0.5303], ["N", 0.0, 0.0, 0.5303], ["N", 0.1667, 0.3333, 0.5303], ["N", 0.3333, 0.6667, 0.5303], ["N", 0.3333, 0.1667, 0.5303], ["N", 0.5, 0.5, 0.5303], ["N", 0.6667, 0.8333, 0.5303], ["N", 0.5, 0.0, 0.5303], ["N", 0.6667, 0.3333, 0.5303], ["N", 0.8333, 0.6667, 0.5303], ["N", 0.8333, 0.1667, 0.5303], ["Ga", 0.0, 0.5, 0.4885], ["Ga", 0.1667, 0.8333, 0.4885], ["Ga", 0.0, 0.0, 0.4885], ["Ga", 0.1667, 0.3333, 0.4885], ["Ga", 0.3333, 0.6667, 0.4885], ["Ga", 0.3333, 0.1667, 0.4885], ["Ga", 0.5, 0.5, 0.4885], ["Ga", 0.6667, 0.8333, 0.4885], ["Ga", 0.5, 0.0, 0.4885], ["Ga", 0.6667, 0.3333, 0.4885], ["Ga", 0.8333, 0.6667, 0.4885], ["Ga", 0.8333, 0.1667, 0.4885], ["N", 0.1667, 0.6667, 0.4748], ["N", 0.3333, 1.0, 0.4748], ["N", 0.1667, 0.1667, 0.4748], ["N", 0.3333, 0.5, 0.4748], ["N", 0.5, 0.8333, 0.4748], ["N", 0.5, 0.3333, 0.4748], ["N", 0.6667, 0.6667, 0.4748], ["N", 0.8333, 1.0, 0.4748], ["N", 0.6667, 0.1667, 0.4748], ["N", 0.8333, 0.5, 0.4748], ["N", 0.0, 0.8333, 0.4748], ["N", 1.0, 0.3333, 0.4748], ["Ga", 0.1667, 0.6667, 0.433], ["Ga", 0.3333, 1.0, 0.433], ["Ga", 0.1667, 0.1667, 0.433], ["Ga", 0.3333, 0.5, 0.433], ["Ga", 0.5, 0.8333, 0.433], ["Ga", 0.5, 0.3333, 0.433], ["Ga", 0.6667, 0.6667, 0.433], ["Ga", 0.8333, 1.0, 0.433], ["Ga", 0.6667, 0.1667, 0.433], ["Ga", 0.8333, 0.5, 0.433], ["Ga", 0.0, 0.8333, 0.433], ["Ga", 1.0, 0.3333, 0.433], ["N", 0.0, 0.5, 0.4193], ["N", 0.1667, 0.8333, 0.4193], ["N", 0.0, 0.0, 0.4193], ["N", 0.1667, 0.3333, 0.4193], ["N", 0.3333, 0.6667, 0.4193], ["N", 0.3333, 0.1667, 0.4193], ["N", 0.5, 0.5, 0.4193], ["N", 0.6667, 0.8333, 0.4193], ["N", 0.5, 0.0, 0.4193], ["N", 0.6667, 0.3333, 0.4193], ["N", 0.8333, 0.6667, 0.4193], ["N", 0.8333, 0.1667, 0.4193], ["Ga", 0.0, 0.5, 0.3775], ["Ga", 0.1667, 0.8333, 0.3775], ["Ga", 0.0, 0.0, 0.3775], ["Ga", 0.1667, 0.3333, 0.3775], ["Ga", 0.3333, 0.6667, 0.3775], ["Ga", 0.3333, 0.1667, 0.3775], ["Ga", 0.5, 0.5, 0.3775], ["Ga", 0.6667, 0.8333, 0.3775], ["Ga", 0.5, 0.0, 0.3775], ["Ga", 0.6667, 0.3333, 0.3775], ["Ga", 0.8333, 0.6667, 0.3775], ["Ga", 0.8333, 0.1667, 0.3775], ["N", 0.1667, 0.6667, 0.3638], ["N", 0.3333, 1.0, 0.3638], ["N", 0.1667, 0.1667, 0.3638], ["N", 0.3333, 0.5, 0.3638], ["N", 0.5, 0.8333, 0.3638], ["N", 0.5, 0.3333, 0.3638], ["N", 0.6667, 0.6667, 0.3638], ["N", 0.8333, 1.0, 0.3638], ["N", 0.6667, 0.1667, 0.3638], ["N", 0.8333, 0.5, 0.3638], ["N", 0.0, 0.8333, 0.3638], ["N", 1.0, 0.3333, 0.3638], ["H", 0.3333, 1.0, 0.342], ["H", 0.1667, 0.1667, 0.342], ["H", 0.3333, 0.5, 0.342], ["H", 0.5, 0.8333, 0.342], ["H", 0.6667, 0.6667, 0.342], ["H", 0.6667, 0.1667, 0.342], ["H", 0.8333, 0.5, 0.342], ["H", 0.0, 0.8333, 0.342], ["H", 1.0, 0.3333, 0.342], ["Ga", 0.0149, 0.5014, 0.9985], ["Ga", 0.171, 0.8367, 0.001], ["Ga", 0.9965, 0.9972, 0.9995], ["Ga", 0.1726, 0.3338, 0.0001], ["Ga", 0.343, 0.6729, 0.0023], ["Ga", 0.3283, 0.1623, 0.9951], ["Ga", 0.5011, 0.5011, 0.003], ["Ga", 0.6682, 0.8345, 0.0012], ["Ga", 0.5015, 0.0013, 0.0015], ["Ga", 0.666, 0.3348, 0.0027], ["Ga", 0.8348, 0.665, 0.9999], ["Ga", 0.8323, 0.1761, 0.9988], ["N", 0.1719, 0.6698, 0.0138], ["N", 0.3355, 0.0038, 0.0135], ["N", 0.1647, 0.1641, 0.0125], ["N", 0.3351, 0.501, 0.0151], ["N", 0.5056, 0.8372, 0.0151], ["N", 0.4948, 0.3282, 0.0136], ["N", 0.6708, 0.6679, 0.0149], ["N", 0.833, 0.0075, 0.0127], ["N", 0.6662, 0.1692, 0.0146], ["N", 0.8433, 0.5006, 0.0123], ["N", 0.0004, 0.8316, 0.0138], ["N", 0.006, 0.335, 0.013], ["Ga", 0.1669, 0.667, 0.0556], ["Ga", 0.3338, 0.0016, 0.0552], ["Ga", 0.167, 0.1662, 0.0546], ["Ga", 0.3331, 0.4997, 0.0563], ["Ga", 0.501, 0.8339, 0.0563], ["Ga", 0.4979, 0.3311, 0.0554], ["Ga", 0.6676, 0.6671, 0.0561], ["Ga", 0.8337, 0.0017, 0.0549], ["Ga", 0.6669, 0.1666, 0.056], ["Ga", 0.8357, 0.5008, 0.0551], ["Ga", 1.0, 0.8332, 0.0554], ["Ga", 0.0009, 0.3336, 0.0551], ["N", 0.0, 0.5, 0.0692], ["N", 0.1667, 0.8333, 0.0692], ["N", 0.0, 0.0, 0.0692], ["N", 0.1667, 0.3333, 0.0692], ["N", 0.3333, 0.6667, 0.0692], ["N", 0.3333, 0.1667, 0.0692], ["N", 0.5, 0.5, 0.0692], ["N", 0.6667, 0.8333, 0.0692], ["N", 0.5, 0.0, 0.0692], ["N", 0.6667, 0.3333, 0.0692], ["N", 0.8333, 0.6667, 0.0692], ["N", 0.8333, 0.1667, 0.0692], ["Ga", 0.0, 0.5, 0.111], ["Ga", 0.1667, 0.8333, 0.111], ["Ga", 0.0, 0.0, 0.111], ["Ga", 0.1667, 0.3333, 0.111], ["Ga", 0.3333, 0.6667, 0.111], ["Ga", 0.3333, 0.1667, 0.111], ["Ga", 0.5, 0.5, 0.111], ["Ga", 0.6667, 0.8333, 0.111], ["Ga", 0.5, 0.0, 0.111], ["Ga", 0.6667, 0.3333, 0.111], ["Ga", 0.8333, 0.6667, 0.111], ["Ga", 0.8333, 0.1667, 0.111], ["N", 0.1667, 0.6667, 0.1247], ["N", 0.3333, 1.0, 0.1247], ["N", 0.1667, 0.1667, 0.1247], ["N", 0.3333, 0.5, 0.1247], ["N", 0.5, 0.8333, 0.1247], ["N", 0.5, 0.3333, 0.1247], ["N", 0.6667, 0.6667, 0.1247], ["N", 0.8333, 1.0, 0.1247], ["N", 0.6667, 0.1667, 0.1247], ["N", 0.8333, 0.5, 0.1247], ["N", 0.0, 0.8333, 0.1247], ["N", 1.0, 0.3333, 0.1247], ["Ga", 0.1667, 0.6667, 0.1665], ["Ga", 0.3333, 1.0, 0.1665], ["Ga", 0.1667, 0.1667, 0.1665], ["Ga", 0.3333, 0.5, 0.1665], ["Ga", 0.5, 0.8333, 0.1665], ["Ga", 0.5, 0.3333, 0.1665], ["Ga", 0.6667, 0.6667, 0.1665], ["Ga", 0.8333, 1.0, 0.1665], ["Ga", 0.6667, 0.1667, 0.1665], ["Ga", 0.8333, 0.5, 0.1665], ["Ga", 0.0, 0.8333, 0.1665], ["Ga", 1.0, 0.3333, 0.1665], ["N", 0.0, 0.5, 0.1802], ["N", 0.1667, 0.8333, 0.1802], ["N", 0.0, 0.0, 0.1802], ["N", 0.1667, 0.3333, 0.1802], ["N", 0.3333, 0.6667, 0.1802], ["N", 0.3333, 0.1667, 0.1802], ["N", 0.5, 0.5, 0.1802], ["N", 0.6667, 0.8333, 0.1802], ["N", 0.5, 0.0, 0.1802], ["N", 0.6667, 0.3333, 0.1802], ["N", 0.8333, 0.6667, 0.1802], ["N", 0.8333, 0.1667, 0.1802], ["Ga", 0.0, 0.5, 0.222], ["Ga", 0.1667, 0.8333, 0.222], ["Ga", 0.0, 0.0, 0.222], ["Ga", 0.1667, 0.3333, 0.222], ["Ga", 0.3333, 0.6667, 0.222], ["Ga", 0.3333, 0.1667, 0.222], ["Ga", 0.5, 0.5, 0.222], ["Ga", 0.6667, 0.8333, 0.222], ["Ga", 0.5, 0.0, 0.222], ["Ga", 0.6667, 0.3333, 0.222], ["Ga", 0.8333, 0.6667, 0.222], ["Ga", 0.8333, 0.1667, 0.222], ["N", 0.1667, 0.6667, 0.2356], ["N", 0.3333, 1.0, 0.2356], ["N", 0.1667, 0.1667, 0.2356], ["N", 0.3333, 0.5, 0.2356], ["N", 0.5, 0.8333, 0.2356], ["N", 0.5, 0.3333, 0.2356], ["N", 0.6667, 0.6667, 0.2356], ["N", 0.8333, 1.0, 0.2356], ["N", 0.6667, 0.1667, 0.2356], ["N", 0.8333, 0.5, 0.2356], ["N", 0.0, 0.8333, 0.2356], ["N", 1.0, 0.3333, 0.2356], ["H", 0.3333, 1.0, 0.2574], ["H", 0.1667, 0.1667, 0.2574], ["H", 0.3333, 0.5, 0.2574], ["H", 0.5, 0.8333, 0.2574], ["H", 0.6667, 0.6667, 0.2574], ["H", 0.6667, 0.1667, 0.2574], ["H", 0.8333, 0.5, 0.2574], ["H", 0.0, 0.8333, 0.2574], ["H", 1.0, 0.3333, 0.2574], ["O", 0.8462, 0.5617, 0.7805], ["N", 0.6841, 0.3269, 0.6418], ["O", 0.2948, 0.1048, 0.8696], ["O", 0.6352, 0.1804, 0.9225], ["O", 0.1782, 0.343, 0.6384], ["Si", 0.4726, 0.8164, 0.7194], ["O", 0.777, 0.869, 0.8558], ["O", 0.0959, 0.539, 0.958], ["O", 0.7436, 0.3504, 0.827], ["Si", 0.8176, 0.8142, 0.9486], ["Si", 0.5166, 0.0206, 0.9306], ["Si", 0.33, 0.2235, 0.7563], ["O", 0.4464, 0.7728, 0.7833], ["O", 0.9307, 0.1286, 0.783], ["Si", 0.8791, 0.4622, 0.7615], ["O", 0.0926, 0.9042, 0.9182], ["Si", 0.5776, 0.7551, 0.7938], ["Dy", 0.0183, 0.7695, 0.749], ["Dy", 0.2434, 0.5943, 0.7681], ["O", 0.0383, 0.0329, 0.6396], ["O", 0.0346, 0.0598, 0.8704], ["Si", 0.6517, 0.4992, 0.9477], ["O", 0.5209, 0.9896, 0.9635], ["N", 0.2912, 0.141, 0.9552], ["O", 0.0239, 0.548, 0.7439], ["O", 0.7391, 0.3763, 0.7409], ["N", 0.2599, 0.2362, 0.7229], ["Dy", 0.9899, 0.4114, 0.8269], ["O", 0.171, 0.7783, 0.7824], ["Si", 0.2506, 0.3835, 0.7128], ["O", 0.5795, 0.0899, 0.8487], ["N", 0.7246, 0.1022, 0.6775], ["O", 0.6195, 0.541, 0.7222], ["O", 0.0715, 0.7624, 0.7073], ["O", 0.3568, 0.4425, 0.6828], ["Dy", 0.0959, 0.6008, 0.6971], ["O", 0.3022, 0.5368, 0.9172], ["Si", 0.7578, 0.3053, 0.9411], ["O", 0.7155, 0.6184, 0.8461], ["O", 0.851, 0.1891, 0.8338], ["Si", 0.6985, 0.1784, 0.6472], ["O", 0.9863, 0.509, 0.638], ["Dy", 0.5339, 0.7336, 0.9226], ["O", 0.1687, 0.2069, 0.831], ["Si", 0.3254, 0.4788, 0.6499], ["Dy", 0.01, 0.6592, 0.9328], ["Dy", 0.6479, 0.4763, 0.8114], ["N", 0.5488, 0.0291, 0.6377], ["O", 0.1887, 0.0351, 0.685], ["O", 0.1628, 0.8737, 0.6387], ["O", 0.2915, 0.7375, 0.8703], ["O", 0.546, 0.2861, 0.7056], ["Si", 0.6991, 0.1829, 0.8269], ["O", 0.3275, 0.6195, 0.6404], ["O", 0.8021, 0.1494, 0.7419], ["O", 0.5794, 0.6242, 0.7754], ["Si", 0.1986, 0.1719, 0.8643], ["Si", 0.8168, 0.1772, 0.7763], ["N", 0.6076, 0.7934, 0.7293], ["O", 0.0325, 0.873, 0.8207], ["O", 0.3021, 0.9239, 0.8247], ["O", 0.3669, 0.6646, 0.9632], ["Dy", 0.351, 0.3368, 0.927], ["O", 0.5378, 0.7011, 0.8269], ["O", 0.8069, 0.606, 0.6398], ["O", 0.1783, 0.8426, 0.9614], ["Dy", 0.9236, 0.0225, 0.8242], ["Si", 0.6039, 0.3955, 0.7321], ["Dy", 0.9443, 0.845, 0.8807], ["Si", 0.6454, 0.6762, 0.7421], ["O", 0.361, 0.9933, 0.9202], ["O", 0.1099, 0.3678, 0.6973], ["O", 0.5153, 0.4939, 0.9638], ["O", 0.2084, 0.3757, 0.9607], ["O", 0.9818, 0.0705, 0.7022], ["O", 0.5014, 0.3453, 0.7596], ["Si", 0.6455, 0.7134, 0.8528], ["Si", 0.1247, 0.6498, 0.8663], ["O", 0.8628, 0.4712, 0.6856], ["O", 0.0896, 0.4889, 0.8681], ["O", 0.2994, 0.4786, 0.7403], ["O", 0.2625, 0.3192, 0.8824], ["N", 0.6598, 0.1225, 0.792], ["O", 0.0317, 0.6906, 0.8861], ["Si", 0.5998, 0.9377, 0.6606], ["O", 0.8566, 0.4448, 0.9244], ["O", 0.0678, 0.9851, 0.7418], ["O", 0.9088, 0.3532, 0.7797], ["O", 0.4962, 0.9627, 0.7345], ["Dy", 0.4797, 0.3213, 0.6648], ["O", 0.7853, 0.8024, 0.9148], ["Si", 0.1692, 0.0119, 0.651], ["O", 0.7348, 0.8834, 0.7921], ["Dy", 0.9769, 0.1946, 0.6676], ["O", 0.6662, 0.364, 0.962], ["O", 0.4271, 0.4071, 0.8231], ["O", 0.3376, 0.0847, 0.7609], ["Dy", 0.3158, 0.5304, 0.8619], ["O", 0.3176, 0.1518, 0.6386], ["O", 0.9521, 0.9456, 0.962], ["Dy", 0.3908, 0.9752, 0.8693], ["Si", 0.2342, 0.527, 0.9488], ["O", 0.6768, 0.8116, 0.9618], ["O", 0.533, 0.6585, 0.879], ["O", 0.2525, 0.265, 0.7799], ["Dy", 0.8513, 0.9724, 0.7448], ["O", 0.5323, 0.9155, 0.9091], ["O", 0.3074, 0.7057, 0.7243], ["O", 0.5814, 0.4584, 0.9169], ["O", 0.0818, 0.6637, 0.8326], ["Dy", 0.6484, 0.1564, 0.7167], ["Si", 0.2706, 0.3445, 0.8101], ["Si", 0.8406, 0.4877, 0.6525], ["O", 0.8308, 0.2498, 0.9632], ["Dy", 0.4259, 0.9707, 0.7817], ["O", 0.4854, 0.8435, 0.6841], ["Si", 0.2258, 0.9813, 0.9397], ["Si", 0.1246, 0.0746, 0.7128], ["N", 0.2106, 0.4602, 0.812], ["Si", 0.1415, 0.8183, 0.815], ["O", 0.4595, 0.4707, 0.636], ["O", 0.814, 0.7582, 0.746], ["O", 0.8474, 0.2106, 0.6318], ["O", 0.6658, 0.8607, 0.6418], ["N", 0.8091, 0.653, 0.9577]]}, "structure_after_r2scan": {"lattice_angstrom": [[9.567, 5.524, 0.0], [-9.567, 5.524, 0.0], [0.0, 0.0, 46.803]], "sites_fractional": [["Ga", 0.9996, 0.5012, 0.5999], ["Ga", 0.1647, 0.8353, 0.6003], ["Ga", 0.9993, 0.0002, 0.5998], ["Ga", 0.166, 0.3326, 0.5982], ["Ga", 0.3312, 0.662, 0.6016], ["Ga", 0.3318, 0.1649, 0.5982], ["Ga", 0.4989, 0.5011, 0.5978], ["Ga", 0.6635, 0.8374, 0.6031], ["Ga", 0.5, 0.0005, 0.5996], ["Ga", 0.6687, 0.3334, 0.5992], ["Ga", 0.8297, 0.6614, 0.6013], ["Ga", 0.8354, 0.1721, 0.5942], ["N", 0.1685, 0.6695, 0.5875], ["N", 0.333, 0.9997, 0.5855], ["N", 0.1658, 0.1661, 0.5853], ["N", 0.332, 0.4995, 0.5849], ["N", 0.4959, 0.8295, 0.587], ["N", 0.5003, 0.333, 0.5863], ["N", 0.6666, 0.6712, 0.5877], ["N", 0.8325, 0.9993, 0.5866], ["N", 0.6648, 0.1678, 0.5836], ["N", 0.8327, 0.4991, 0.5849], ["N", 0.9946, 0.8308, 0.5867], ["N", 0.006, 0.3399, 0.5843], ["Ga", 0.1675, 0.6674, 0.545], ["Ga", 0.3335, 0.9995, 0.5441], ["Ga", 0.1664, 0.1666, 0.5437], ["Ga", 0.3329, 0.5006, 0.5437], ["Ga", 0.4994, 0.8324, 0.545], ["Ga", 0.5005, 0.3331, 0.544], ["Ga", 0.6677, 0.6685, 0.545], ["Ga", 0.8329, 0.9983, 0.5443], ["Ga", 0.6653, 0.167, 0.543], ["Ga", 0.8334, 0.4999, 0.544], ["Ga", 0.9989, 0.8324, 0.5447], ["Ga", 0.0019, 0.3357, 0.5432], ["N", 0.0, 0.5, 0.5303], ["N", 0.1667, 0.8333, 0.5303], ["N", 0.0, 0.0, 0.5303], ["N", 0.1667, 0.3333, 0.5303], ["N", 0.3333, 0.6667, 0.5303], ["N", 0.3333, 0.1667, 0.5303], ["N", 0.5, 0.5, 0.5303], ["N", 0.6667, 0.8333, 0.5303], ["N", 0.5, 0.0, 0.5303], ["N", 0.6667, 0.3333, 0.5303], ["N", 0.8333, 0.6667, 0.5303], ["N", 0.8333, 0.1667, 0.5303], ["Ga", 0.0, 0.5, 0.4885], ["Ga", 0.1667, 0.8333, 0.4885], ["Ga", 0.0, 0.0, 0.4885], ["Ga", 0.1667, 0.3333, 0.4885], ["Ga", 0.3333, 0.6667, 0.4885], ["Ga", 0.3333, 0.1667, 0.4885], ["Ga", 0.5, 0.5, 0.4885], ["Ga", 0.6667, 0.8333, 0.4885], ["Ga", 0.5, 0.0, 0.4885], ["Ga", 0.6667, 0.3333, 0.4885], ["Ga", 0.8333, 0.6667, 0.4885], ["Ga", 0.8333, 0.1667, 0.4885], ["N", 0.1667, 0.6667, 0.4748], ["N", 0.3333, 1.0, 0.4748], ["N", 0.1667, 0.1667, 0.4748], ["N", 0.3333, 0.5, 0.4748], ["N", 0.5, 0.8333, 0.4748], ["N", 0.5, 0.3333, 0.4748], ["N", 0.6667, 0.6667, 0.4748], ["N", 0.8333, 1.0, 0.4748], ["N", 0.6667, 0.1667, 0.4748], ["N", 0.8333, 0.5, 0.4748], ["N", 0.0, 0.8333, 0.4748], ["N", 1.0, 0.3333, 0.4748], ["Ga", 0.1667, 0.6667, 0.433], ["Ga", 0.3333, 1.0, 0.433], ["Ga", 0.1667, 0.1667, 0.433], ["Ga", 0.3333, 0.5, 0.433], ["Ga", 0.5, 0.8333, 0.433], ["Ga", 0.5, 0.3333, 0.433], ["Ga", 0.6667, 0.6667, 0.433], ["Ga", 0.8333, 1.0, 0.433], ["Ga", 0.6667, 0.1667, 0.433], ["Ga", 0.8333, 0.5, 0.433], ["Ga", 0.0, 0.8333, 0.433], ["Ga", 1.0, 0.3333, 0.433], ["N", 0.0, 0.5, 0.4193], ["N", 0.1667, 0.8333, 0.4193], ["N", 0.0, 0.0, 0.4193], ["N", 0.1667, 0.3333, 0.4193], ["N", 0.3333, 0.6667, 0.4193], ["N", 0.3333, 0.1667, 0.4193], ["N", 0.5, 0.5, 0.4193], ["N", 0.6667, 0.8333, 0.4193], ["N", 0.5, 0.0, 0.4193], ["N", 0.6667, 0.3333, 0.4193], ["N", 0.8333, 0.6667, 0.4193], ["N", 0.8333, 0.1667, 0.4193], ["Ga", 0.0, 0.5, 0.3775], ["Ga", 0.1667, 0.8333, 0.3775], ["Ga", 0.0, 0.0, 0.3775], ["Ga", 0.1667, 0.3333, 0.3775], ["Ga", 0.3333, 0.6667, 0.3775], ["Ga", 0.3333, 0.1667, 0.3775], ["Ga", 0.5, 0.5, 0.3775], ["Ga", 0.6667, 0.8333, 0.3775], ["Ga", 0.5, 0.0, 0.3775], ["Ga", 0.6667, 0.3333, 0.3775], ["Ga", 0.8333, 0.6667, 0.3775], ["Ga", 0.8333, 0.1667, 0.3775], ["N", 0.1667, 0.6667, 0.3638], ["N", 0.3333, 1.0, 0.3638], ["N", 0.1667, 0.1667, 0.3638], ["N", 0.3333, 0.5, 0.3638], ["N", 0.5, 0.8333, 0.3638], ["N", 0.5, 0.3333, 0.3638], ["N", 0.6667, 0.6667, 0.3638], ["N", 0.8333, 1.0, 0.3638], ["N", 0.6667, 0.1667, 0.3638], ["N", 0.8333, 0.5, 0.3638], ["N", 0.0, 0.8333, 0.3638], ["N", 1.0, 0.3333, 0.3638], ["H", 0.3333, 1.0, 0.342], ["H", 0.1667, 0.1667, 0.342], ["H", 0.3333, 0.5, 0.342], ["H", 0.5, 0.8333, 0.342], ["H", 0.6667, 0.6667, 0.342], ["H", 0.6667, 0.1667, 0.342], ["H", 0.8333, 0.5, 0.342], ["H", 0.0, 0.8333, 0.342], ["H", 1.0, 0.3333, 0.342], ["Ga", 0.0131, 0.4999, 0.9984], ["Ga", 0.1695, 0.8353, 0.0009], ["Ga", 0.9944, 0.9952, 0.999], ["Ga", 0.171, 0.3323, 0.0002], ["Ga", 0.3413, 0.6713, 0.0018], ["Ga", 0.3255, 0.1596, 0.9946], ["Ga", 0.4993, 0.4997, 0.0027], ["Ga", 0.6664, 0.8329, 0.0003], ["Ga", 0.4999, 0.9997, 0.0012], ["Ga", 0.6639, 0.3328, 0.0024], ["Ga", 0.8325, 0.6634, 0.9995], ["Ga", 0.8307, 0.1748, 0.9987], ["N", 0.171, 0.6685, 0.0137], ["N", 0.3342, 0.0023, 0.0135], ["N", 0.1627, 0.1623, 0.0124], ["N", 0.3338, 0.5, 0.0151], ["N", 0.5044, 0.8357, 0.0148], ["N", 0.4934, 0.327, 0.0136], ["N", 0.6692, 0.6671, 0.0147], ["N", 0.8312, 0.0059, 0.0124], ["N", 0.6647, 0.1679, 0.0145], ["N", 0.8413, 0.4993, 0.0122], ["N", 0.9987, 0.83, 0.0137], ["N", 0.0044, 0.3337, 0.013], ["Ga", 0.1669, 0.667, 0.0554], ["Ga", 0.3336, 0.0015, 0.055], ["Ga", 0.1666, 0.1659, 0.0545], ["Ga", 0.3331, 0.4997, 0.0561], ["Ga", 0.5009, 0.8338, 0.056], ["Ga", 0.4975, 0.3309, 0.0552], ["Ga", 0.6674, 0.6671, 0.0558], ["Ga", 0.8333, 0.0014, 0.0546], ["Ga", 0.6665, 0.1664, 0.0558], ["Ga", 0.8355, 0.5008, 0.0549], ["Ga", 0.9996, 0.8329, 0.0552], ["Ga", 0.0007, 0.3335, 0.055], ["N", 0.0, 0.5, 0.0692], ["N", 0.1667, 0.8333, 0.0692], ["N", 0.0, 0.0, 0.0692], ["N", 0.1667, 0.3333, 0.0692], ["N", 0.3333, 0.6667, 0.0692], ["N", 0.3333, 0.1667, 0.0692], ["N", 0.5, 0.5, 0.0692], ["N", 0.6667, 0.8333, 0.0692], ["N", 0.5, 0.0, 0.0692], ["N", 0.6667, 0.3333, 0.0692], ["N", 0.8333, 0.6667, 0.0692], ["N", 0.8333, 0.1667, 0.0692], ["Ga", 0.0, 0.5, 0.111], ["Ga", 0.1667, 0.8333, 0.111], ["Ga", 0.0, 0.0, 0.111], ["Ga", 0.1667, 0.3333, 0.111], ["Ga", 0.3333, 0.6667, 0.111], ["Ga", 0.3333, 0.1667, 0.111], ["Ga", 0.5, 0.5, 0.111], ["Ga", 0.6667, 0.8333, 0.111], ["Ga", 0.5, 0.0, 0.111], ["Ga", 0.6667, 0.3333, 0.111], ["Ga", 0.8333, 0.6667, 0.111], ["Ga", 0.8333, 0.1667, 0.111], ["N", 0.1667, 0.6667, 0.1247], ["N", 0.3333, 1.0, 0.1247], ["N", 0.1667, 0.1667, 0.1247], ["N", 0.3333, 0.5, 0.1247], ["N", 0.5, 0.8333, 0.1247], ["N", 0.5, 0.3333, 0.1247], ["N", 0.6667, 0.6667, 0.1247], ["N", 0.8333, 1.0, 0.1247], ["N", 0.6667, 0.1667, 0.1247], ["N", 0.8333, 0.5, 0.1247], ["N", 0.0, 0.8333, 0.1247], ["N", 1.0, 0.3333, 0.1247], ["Ga", 0.1667, 0.6667, 0.1665], ["Ga", 0.3333, 1.0, 0.1665], ["Ga", 0.1667, 0.1667, 0.1665], ["Ga", 0.3333, 0.5, 0.1665], ["Ga", 0.5, 0.8333, 0.1665], ["Ga", 0.5, 0.3333, 0.1665], ["Ga", 0.6667, 0.6667, 0.1665], ["Ga", 0.8333, 1.0, 0.1665], ["Ga", 0.6667, 0.1667, 0.1665], ["Ga", 0.8333, 0.5, 0.1665], ["Ga", 0.0, 0.8333, 0.1665], ["Ga", 1.0, 0.3333, 0.1665], ["N", 0.0, 0.5, 0.1802], ["N", 0.1667, 0.8333, 0.1802], ["N", 0.0, 0.0, 0.1802], ["N", 0.1667, 0.3333, 0.1802], ["N", 0.3333, 0.6667, 0.1802], ["N", 0.3333, 0.1667, 0.1802], ["N", 0.5, 0.5, 0.1802], ["N", 0.6667, 0.8333, 0.1802], ["N", 0.5, 0.0, 0.1802], ["N", 0.6667, 0.3333, 0.1802], ["N", 0.8333, 0.6667, 0.1802], ["N", 0.8333, 0.1667, 0.1802], ["Ga", 0.0, 0.5, 0.222], ["Ga", 0.1667, 0.8333, 0.222], ["Ga", 0.0, 0.0, 0.222], ["Ga", 0.1667, 0.3333, 0.222], ["Ga", 0.3333, 0.6667, 0.222], ["Ga", 0.3333, 0.1667, 0.222], ["Ga", 0.5, 0.5, 0.222], ["Ga", 0.6667, 0.8333, 0.222], ["Ga", 0.5, 0.0, 0.222], ["Ga", 0.6667, 0.3333, 0.222], ["Ga", 0.8333, 0.6667, 0.222], ["Ga", 0.8333, 0.1667, 0.222], ["N", 0.1667, 0.6667, 0.2356], ["N", 0.3333, 1.0, 0.2356], ["N", 0.1667, 0.1667, 0.2356], ["N", 0.3333, 0.5, 0.2356], ["N", 0.5, 0.8333, 0.2356], ["N", 0.5, 0.3333, 0.2356], ["N", 0.6667, 0.6667, 0.2356], ["N", 0.8333, 1.0, 0.2356], ["N", 0.6667, 0.1667, 0.2356], ["N", 0.8333, 0.5, 0.2356], ["N", 0.0, 0.8333, 0.2356], ["N", 1.0, 0.3333, 0.2356], ["H", 0.3333, 1.0, 0.2574], ["H", 0.1667, 0.1667, 0.2574], ["H", 0.3333, 0.5, 0.2574], ["H", 0.5, 0.8333, 0.2574], ["H", 0.6667, 0.6667, 0.2574], ["H", 0.6667, 0.1667, 0.2574], ["H", 0.8333, 0.5, 0.2574], ["H", 0.0, 0.8333, 0.2574], ["H", 1.0, 0.3333, 0.2574], ["O", 0.8265, 0.5413, 0.779], ["N", 0.6822, 0.3295, 0.6418], ["O", 0.273, 0.0859, 0.8696], ["O", 0.63, 0.1742, 0.9223], ["O", 0.174, 0.3404, 0.6387], ["Si", 0.4571, 0.7973, 0.7199], ["O", 0.7655, 0.8504, 0.8552], ["O", 0.0929, 0.536, 0.9577], ["O", 0.7293, 0.3335, 0.8262], ["Si", 0.8126, 0.809, 0.9477], ["Si", 0.5101, 0.0144, 0.9301], ["Si", 0.3181, 0.2059, 0.7566], ["O", 0.4288, 0.7511, 0.7833], ["O", 0.9156, 0.1121, 0.7818], ["Si", 0.8642, 0.4452, 0.76], ["O", 0.0857, 0.8968, 0.918], ["Si", 0.5625, 0.7351, 0.793], ["Dy", 0.0038, 0.7534, 0.7482], ["Dy", 0.2255, 0.575, 0.7677], ["O", 0.0345, 0.0306, 0.6397], ["O", 0.0174, 0.0508, 0.8708], ["Si", 0.6459, 0.4931, 0.9473], ["O", 0.5139, 0.9848, 0.9632], ["N", 0.2842, 0.1356, 0.955], ["O", 0.0089, 0.5349, 0.7424], ["O", 0.7248, 0.3538, 0.7395], ["N", 0.247, 0.221, 0.7234], ["Dy", 0.9751, 0.3931, 0.8267], ["O", 0.1476, 0.7605, 0.783], ["Si", 0.2419, 0.3707, 0.7138], ["O", 0.5543, 0.0678, 0.8446], ["N", 0.7226, 0.1036, 0.6777], ["O", 0.6035, 0.5192, 0.7213], ["O", 0.0733, 0.7604, 0.7072], ["O", 0.3484, 0.4338, 0.6835], ["Dy", 0.0861, 0.5932, 0.6961], ["O", 0.2978, 0.5293, 0.9171], ["Si", 0.7526, 0.3, 0.9408], ["O", 0.7005, 0.5974, 0.8449], ["O", 0.8328, 0.1702, 0.8335], ["Si", 0.6978, 0.1814, 0.6478], ["O", 0.9827, 0.5127, 0.6387], ["Dy", 0.5297, 0.7265, 0.9213], ["O", 0.1513, 0.1927, 0.831], ["Si", 0.3207, 0.4747, 0.6508], ["Dy", 0.0059, 0.6549, 0.9324], ["Dy", 0.6305, 0.4559, 0.8105], ["N", 0.5465, 0.0323, 0.6381], ["O", 0.1802, 0.0263, 0.685], ["O", 0.1603, 0.8723, 0.6383], ["O", 0.2833, 0.7217, 0.8691], ["O", 0.5278, 0.263, 0.7057], ["Si", 0.6835, 0.1664, 0.825], ["O", 0.3236, 0.6162, 0.6411], ["O", 0.7855, 0.1304, 0.7401], ["O", 0.5669, 0.606, 0.7746], ["Si", 0.1818, 0.159, 0.8643], ["Si", 0.8045, 0.1633, 0.7743], ["N", 0.5919, 0.7731, 0.7286], ["O", 0.0131, 0.8529, 0.824], ["O", 0.2794, 0.9024, 0.8255], ["O", 0.3638, 0.66, 0.9629], ["Dy", 0.3434, 0.3308, 0.9261], ["O", 0.5248, 0.6827, 0.8265], ["O", 0.8031, 0.6098, 0.6391], ["O", 0.1732, 0.8383, 0.9614], ["Dy", 0.906, 0.0093, 0.824], ["Si", 0.5901, 0.375, 0.7318], ["Dy", 0.941, 0.837, 0.879], ["Si", 0.6305, 0.6562, 0.7411], ["O", 0.3546, 0.9879, 0.92], ["O", 0.1009, 0.3539, 0.6982], ["O", 0.5111, 0.4894, 0.9637], ["O", 0.205, 0.3716, 0.9609], ["O", 0.9695, 0.0547, 0.7021], ["O", 0.4896, 0.3292, 0.7596], ["Si", 0.6343, 0.6951, 0.852], ["Si", 0.1157, 0.6329, 0.8658], ["O", 0.8532, 0.4793, 0.6857], ["O", 0.0802, 0.472, 0.8676], ["O", 0.2929, 0.4634, 0.7416], ["O", 0.2517, 0.3076, 0.8821], ["N", 0.6485, 0.1095, 0.7901], ["O", 0.0316, 0.6827, 0.8862], ["Si", 0.5967, 0.9409, 0.6611], ["O", 0.8508, 0.4401, 0.9241], ["O", 0.0537, 0.9696, 0.7421], ["O", 0.8988, 0.3392, 0.7783], ["O", 0.4721, 0.9331, 0.7379], ["Dy", 0.477, 0.3182, 0.6654], ["O", 0.7803, 0.7948, 0.9141], ["Si", 0.165, 0.0087, 0.6511], ["O", 0.7193, 0.8652, 0.7915], ["Dy", 0.9704, 0.1855, 0.6685], ["O", 0.6614, 0.3587, 0.9618], ["O", 0.4098, 0.3927, 0.8234], ["O", 0.3278, 0.0682, 0.7613], ["Dy", 0.3086, 0.5172, 0.8596], ["O", 0.3137, 0.1503, 0.639], ["O", 0.946, 0.9395, 0.9619], ["Dy", 0.3738, 0.9596, 0.8688], ["Si", 0.2309, 0.5222, 0.9485], ["O", 0.6719, 0.8073, 0.961], ["O", 0.5236, 0.6434, 0.8785], ["O", 0.2385, 0.2431, 0.7804], ["Dy", 0.8361, 0.9538, 0.7444], ["O", 0.5244, 0.9076, 0.9089], ["O", 0.2931, 0.6802, 0.7216], ["O", 0.5738, 0.4498, 0.9167], ["O", 0.0639, 0.6422, 0.8327], ["Dy", 0.6169, 0.1216, 0.7173], ["Si", 0.2542, 0.3281, 0.8096], ["Si", 0.8354, 0.4924, 0.6525], ["O", 0.8262, 0.246, 0.9631], ["Dy", 0.4127, 0.9541, 0.7842], ["O", 0.4855, 0.8568, 0.686], ["Si", 0.2195, 0.9759, 0.9394], ["Si", 0.1123, 0.0596, 0.7132], ["N", 0.1949, 0.4441, 0.811], ["Si", 0.1194, 0.7973, 0.8157], ["O", 0.4562, 0.4692, 0.6367], ["O", 0.7991, 0.7391, 0.7444], ["O", 0.8458, 0.2126, 0.6322], ["O", 0.6579, 0.8593, 0.6423], ["N", 0.8034, 0.6475, 0.9573]]}, "definitions": "The barrier for holes is the channel's valence edge less the insulator's, and that for electrons is the insulator's conduction edge less the channel's. By our own rule, the glass's valence edge passes over one filled level for every 20 anions, which in oxides usually puts it 0.2 to 0.7 eV under the highest, and with nitrogen can put it further. Its conduction edge passes over up to as many empty levels that are spread over fewer than ten atoms.", "run_times": ["r²SCAN and HSE06 on the channel's crystal in our DFT code (4 atoms): 11 s on 16 vCPUs (Intel Xeon).", "melt, quench and vibrations of the glass with PET-MAD, 6 runs (109 atoms): 2,090 to 2,168 s each on 4 vCPUs (AMD EPYC).", "r²SCAN relaxation of the glass in our DFT code, 6 runs (109 atoms): 207 to 809 s each on 16 vCPUs (AMD EPYC, Intel Xeon).", "levels of the glass in our DFT code, once with HSE06 and twice with dielectric-dependent PBE0, 6 runs (109 atoms): 209 to 1,021 s each on 16 vCPUs (AMD EPYC, Intel Xeon).", "melt and quench of the insulator on the channel with PET-MAD, 10 runs (293 atoms): 909 to 2,349 s each on 16 vCPUs (AMD EPYC, Intel Xeon).", "r²SCAN relaxation of the stack in our DFT code, 10 runs (383 atoms): 430 to 835 s each on 16 vCPUs (AMD EPYC, Intel Xeon)."]}